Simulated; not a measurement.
{"formula": "NiRuF5", "space_group": "C2/c", "property": "relaxed structure and formation energy", "method": {"name": "r²SCAN+U (U = 2.4 eV on Ni)", "program": "dft", "known_error": "On oxides and halides with a U in our tests, it missed measured formation enthalpies by 0.03 eV per atom and volumes by 1% on average. Its competing phases and elements may have used any of our builds. Put on one zero, their energies agreed within 0.13 meV per atom in nine of ten, but about one magnetic run in fifty ended in another state."}, "notes": ["A learned potential took the relaxation's first steps, and DFT finished it. No distortion of lower symmetry was looked for, except any that an order of spins or orbitals brings, so the crystal may be unstable against one.", "The hull is built from a list of measured and predicted phases of these elements, in the same method. Most of those were relaxed by a learned potential and then loosely by DFT, which in a few left the potential's cell as it was.", "The energies of the metals with a U, and of O₂, F₂ and Cl₂, each have a shift that is fitted to measured formation enthalpies.", "In our tests on fluorides of Cr and Co, the method favoured the metal's higher valence by about 0.2 eV per metal atom, which bears on the energy above the hull.", "A label such as F1 counts that element's sites, in the structure's order.", "The formation energy is relative to Ni's fitted energy, hcp Ru and F₂'s fitted energy.", "Our list of phases has no other structure of this formula, so none was compared.", "Its gap is called direct or indirect in the zone of the magnetic cell, which is twice as large as the crystal's primitive cell and folds its bands.", "The calculation leaves out spin–orbit coupling, which is strong on Ru, and can change or remove the moments, and with them the order and any gap.", "r²SCAN+U can choose the wrong magnetic order, or give one to a crystal that really has none."], "caution": "Some of these results are doubtful; see the notes after them.", "values": {"formation_energy_eV_per_atom": -1.889, "energy_above_hull_meV_per_atom": 172, "band_gap_eV": 0.75, "gap_is_direct": true, "least_direct_gap_eV": 0.75, "density_g_per_cm3": 4.41, "volume_Å3_per_atom": 13.69, "magnetic_order": "antiferromagnetic", "kind_of_order_is_decided_in_this_method": false, "net_moment_μB_per_formula_unit": 0.0, "dimensions_of_bonding": 3, "is_polar": false, "nearest_neighbours_Å": {"Ni–F": 1.93, "Ru–F": 1.97}, "neighbours": {"Ni": "5 F (2 at 1.93, 2 at 1.96 and 1 at 2.11 Å)", "Ru": "6 F (2 at 1.97, 2 at 1.98 and 2 at 2.08 Å) [RuF₆ octahedron, angles 77 to 103°]", "F1": "2 Ru at 2.08 Å and 1 Ni at 2.11 Å", "F2": "1 Ni at 1.93 Å and 1 Ru at 1.97 Å (Ni–F–Ru 129°)", "F3": "1 Ni at 1.96 Å and 1 Ru at 1.98 Å (Ni–F–Ru 107°)"}, "shortest_distances_of_other_pairs_Å": {"Ni–Ru": 3.16}, "lowest_mixture_of_other_formulas": [{"formula": "NiRuF6", "space_group": "R-3", "share_of_atoms": 0.857, "formation_energy_eV_per_atom": -2.116, "structure_is_from": "Alexandria"}, {"formula": "NiF2", "space_group": "P4_2/mnm", "share_of_atoms": 0.107, "formation_energy_eV_per_atom": -2.309, "structure_is_from": "the Materials Project"}, {"formula": "Ru", "share_of_atoms": 0.036}], "energy_above_that_mixture_meV_per_atom": 172}, "structure": {"cell": {"a": 7.83, "b": 6.932, "c": 7.922, "beta": 116.93}, "sites": [["Ni", "4e", 0, 0.0954, 0.25], ["Ru", "4c", 0.25, 0.25, 0], ["F", "4e", 0, 0.7916, 0.25], ["F", "8f", 0.1097, 0.2862, 0.15], ["F", "8f", 0.2105, 0.0317, 0.4992]], "relaxed_in": "r²SCAN+U (U = 2.4 eV on Ni)", "before_relaxation": {"source": "a calculated one from the Alexandria database", "space_group": "C2/c", "cell": {"a": 7.987, "b": 7.223, "c": 8.049, "beta": 118.78}, "sites": [["Ni", "4e", 0, 0.0961, 0.25], ["Ru", "4c", 0.25, 0.25, 0], ["F", "4e", 0, 0.7955, 0.25], ["F", "8f", 0.1115, 0.2739, 0.1485], ["F", "8f", 0.2195, 0.0276, 0.4975]]}}, "notes_on_the_results": {"notes": ["Through its 5 F, Ni shares edges with 2 Ru, and corners with 2 Ru. Through its 6 F, Ru shares edges with 2 Ni, and corners with 2 Ni and 2 Ru (Ru–F–Ru 164°).", "The magnetic order is undecided, since the lowest states are too close to rank with confidence.", "Occupations of the d shells' natural orbitals, out of 1 for each spin, with U = 2.4 eV on Ni: Ni, majority 1.00 × 3, 0.99 × 2 and minority 1.00 × 3, 0.11, 0.08.", "The crystal has moments on Ru, which has no U, and in our tests on such compounds the gap in r²SCAN+U was typically a third of HSE06's."]}, "run_times": {"relaxation_and_ground_state": ["The learned potential PET-OMat, first guess at the structure, which DFT may not use (14 atoms): 7 s on 4 vCPUs (Intel Xeon).", "r²SCAN+U single point, 2 runs (14 atoms): 14 s (120 k-points, light settings) and 16 s (45 k-points, spin-polarised) on 4 vCPUs (AMD EPYC).", "r²SCAN+U single point, 15 runs (spin-polarised): from 8 s (14 atoms, 120 k-points, light settings) to 40 s (28 atoms, 64 k-points, light settings) on 16 vCPUs (AMD EPYC), summing to 4.8 min.", "r²SCAN+U relaxation, 3 runs (spin-polarised): from 11 s (14 atoms, 120 k-points, 2 steps) to 1.7 min (28 atoms, 96 k-points, 7 steps) on 16 vCPUs, summing to 2.2 min.", "r²SCAN+U single point (14 atoms, 192 k-points, spin-polarised): 31 s on 16 vCPUs (AMD EPYC).", "r²SCAN+U relaxation (14 atoms, 192 k-points, spin-polarised, 7 steps): 2.2 min on 16 vCPUs (AMD EPYC).", "r²SCAN+U single point with band energies, 2 runs (28 atoms, 96 k-points, spin-polarised): 40 s (bands at 25 k-points) and 70 s (bands at 120 k-points) on 16 vCPUs (AMD EPYC).", "Together these used 3.1 vCPU-hours."]}}